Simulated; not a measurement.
{"formula": "Y3In4", "space_group": "R-3", "property": "optical response and colour of a metal", "method": {"name": "r²SCAN", "program": "dft", "known_error": "In our tests on 21 metals, its reflectance near 633 nm missed the measured one by 4 percentage points in the median, but by 19 to 28 in copper, TiN and AuAl₂, and in an earlier test by 38 in VN."}, "notes": ["The spectrum is that of independent particles, without local fields or spin–orbit coupling. The free electrons' damping isn't calculated, but taken as 0.1 eV. The transitions between bands are smeared by 0.1 eV, and their lifetimes, which would smooth peaks and dips, are left out.", "A reflectance is a flat surface's at normal incidence, and the colour is that of its mirror reflection in daylight. They and ε are means over polarisations. The film is free-standing and has that mean ε, and the sunlight is AM1.5G. The sphere is far smaller than the wavelength, and a value for a range is a mean over photon energy.", "The lowest plasmon is taken as the first energy at which ε₁ rises through zero with an ε₂ under 2, or under 5 if that zero is sharp. The strongest peak of energy loss can lie far higher. Over 8 eV ε₁ often grazes zero, so the plasmon can be many eV wide, and another zero could have counted. Its energy hasn't been tested against measurement."], "structure": {"cell": {"a": 14.089, "c": 6.397}, "sites": [["Y", "18f", 0.0478, 0.215, 0.2294], ["In", "3a", 0, 0, 0], ["In", "3b", 0, 0, 0.5], ["In", "18f", 0.0564, 0.2651, 0.707]], "relaxed_in": "r²SCAN", "starting_structure": "a calculated one from the Alexandria database"}, "values": {"unscreened_plasma_energy_of_free_electrons_eV": 2.72, "least_unscreened_plasma_energy_over_polarisations_eV": 2.54, "polarisation_of_plasmon_and_onset": "along c", "lowest_plasmon_eV": 12.43, "interband_onset_eV": null, "reflectance_percent": {"450 nm": 55, "550 nm": 57, "633 nm": 58, "650 nm": 58}, "permittivity_at_633_nm": {"ε1": -3.6, "ε2": 21}, "interband_ε2": {"0.5 eV": 84, "0.75 eV": 54, "1 eV": 35, "1.25 eV": 29, "1.5 eV": 25, "2 eV": 21, "3 eV": 12, "5 eV": 6.9}, "plasmonic_quality_−ε1/ε2_at_633_nm": 0.17, "colour_CIELAB": {"L*": 80, "a*": 0, "b*": 2, "C*": 2}, "sunlight_absorbed_by_an_opaque_piece_percent": 39, "daylight_through_a_10_nm_film_percent": 23, "width_of_hyperbolic_range_eV": 0.0, "absorption_of_a_small_sphere_in_water_um2_per_um3": {"400 to 700 nm": 17, "700 to 1350 nm": 5.3}, "mean_interband_ε2_from_800_to_2500_nm": 42}, "ground_state": {"method": "r²SCAN", "program": "dft", "energy_above_hull_meV_per_atom": 37, "magnetic_order": "none"}, "notes_on_the_results": {"notes": ["The free electrons' plasma energy is 2.72 eV (2.5 across c and 3.0 along c). The plasmon is given for light polarised along c, where the crystal conducts best. With the transitions between bands, the lowest plasmon lies at 12.43 eV, where that polarisation's ε₁ rises through zero and ε₂, with the free electrons' part, is 0.17.", "For light polarised along c, the ε₂ of the transitions between bands is already over 1 at 0.3 eV, the lowest energy that is looked at, so no onset is given. A clear window, in which it stays under 1 just above the plasmon, is looked for only where the plasmon lies under 5 eV.", "At 633 nm, depending on the polarisation, it reflects 60% across c and 53% along c, a contrast of 7 points.", "The absorption of a small sphere of it in water has no strong, clear peak between 0.5 and 5 eV, but rises to 75 μm² per μm³ by 5 eV. The sphere's plasmon needs ε₁ near −3.5 and a small ε₂."]}, "run_times": {"this_property": ["r²SCAN single point with independent-particle optics (14 atoms, 175 k-points, 218 bands, k·p interpolation between the k-points): 58 s on 16 vCPUs (AMD EPYC)."]}}